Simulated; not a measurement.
{"formula": "Co3Sb(PO4)4", "space_group": "Pm", "property": "effective masses", "method": {"name": "r²SCAN+U without spin–orbit coupling or phonons, as the bare bands' conductivity masses, averaged over each edge's carriers at 300 K", "program": "The DFT code and BoltzTraP2 26.3.1"}, "notes": ["A carrier's mass is the harmonic mean over directions.", "The distance to the next band is the least at one k-point, among the states within 0.1 eV of the edge.", "The masses are averaged over magnetic domains.", "Spin–orbit coupling on its heavy atoms can change the masses markedly.", "The moments are held in their order, which a real crystal may have lost at 300 K. Another order, even of nearly the same energy, can halve or double a heavy mass.", "Values are capped at 50 mₑ. A heavier mass is only rough, and the interpolation's noise can make it far too light.", "These masses can depend strongly on the U, and with the same U two codes differed by a quarter in one of our tests. Real carriers in such a crystal may hop as small polarons, which are left out.", "The remaining notes are on the crystal's structure and ground state.", "In our tests on oxides, the gap in r²SCAN with a U missed measured ones by 0.5 eV on average, and was about as often too wide as too narrow.", "r²SCAN+U can choose the wrong magnetic order, or give one to a crystal that really has none."], "caution": "Some of these results are doubtful; see the notes after them.", "values": {"electron_mass_mₑ": "over 50", "electron_masses_by_direction_mₑ": {"at 2° from a": "over 50", "along b": "over 50", "at 2° from the normal to the ab plane": "over 50"}, "electron_density_of_states_mass_mₑ": 23, "effective_density_of_conduction_states_at_300_K_per_cm3": 2.8e+21, "distance_to_the_next_conduction_band_of_its_spin_eV": 0.11, "hole_mass_mₑ": "over 50", "hole_masses_by_direction_mₑ": {"along a": "over 50", "along b": "over 50", "along c": "over 50"}, "hole_density_of_states_mass_mₑ": 17, "effective_density_of_valence_states_at_300_K_per_cm3": 1.8e+21, "distance_to_the_next_valence_band_of_its_spin_eV": 0.11}, "structure": {"cell": {"a": 4.833, "b": 5.827, "c": 9.785, "beta": 89.81}, "sites": [["Co", "1a", 0, 0, 0], ["Co", "1a", 0.363, 0, 0.4857], ["Co", "1b", 0.5182, 0.5, 0.03], ["Sb", "1b", 0.8784, 0.5, 0.5523], ["P", "1a", 0.5626, 0, 0.171], ["P", "1a", 0.8409, 0, 0.6874], ["P", "1b", 0.0597, 0.5, 0.8595], ["P", "1b", 0.3063, 0.5, 0.3576], ["O", "1a", 0.1424, 0, 0.655], ["O", "1a", 0.2509, 0, 0.1418], ["O", "1a", 0.5991, 0, 0.325], ["O", "1a", 0.7644, 0, 0.835], ["O", "1b", 0.1434, 0.5, 0.699], ["O", "1b", 0.2812, 0.5, 0.2085], ["O", "1b", 0.6141, 0.5, 0.4016], ["O", "1b", 0.7493, 0.5, 0.8599], ["O", "2c", 0.1449, 0.3005, 0.4353], ["O", "2c", 0.1982, 0.2901, 0.9246], ["O", "2c", 0.7111, 0.2053, 0.1008], ["O", "2c", 0.6901, 0.2091, 0.6089]], "relaxed_in": "r²SCAN+U (U = 2.3 eV on Co)", "starting_structure": "a calculated one from the Materials Project"}, "ground_state": {"method": "r²SCAN+U", "program": "dft", "energy_above_hull_meV_per_atom": 78, "magnetic_order": "antiferromagnetic", "kind_of_order_is_decided_in_this_method": false}, "notes_on_the_results": {"notes": ["Electrons: 430 mₑ at 2° from a, 1100 along b and 1400 at 2° from the normal to the ab plane, with a harmonic mean of 760. Their density-of-states mass, with all bands and valleys, is 22.9 mₑ. At the edge's own wavevector, the next band of its spin lies 0.14 eV higher. Among the states within 0.1 eV of the edge, that vertical distance falls to about 0.11 eV.", "Holes: 56 mₑ along a, 66 along b and 500 along c, with a harmonic mean of 86. Their density-of-states mass, with all bands and valleys, is 17.2 mₑ. At the edge's own wavevector, the next band of its spin lies 0.19 eV lower. Among the states within 0.1 eV of the edge, that vertical distance falls to about 0.11 eV.", "The gap of these bands, 0.96 eV, is well under HSE06's, 1.93, but HSE06 can overstate the gaps of such compounds, so either may be the nearer.", "The magnetic cell is twice as large as the crystal's primitive cell. That folds the bands, so the next band can be the same one, brought from another wavevector."], "on_the_method": {"known_error": "We have no test on magnets or on bands as narrow as its electrons' and holes', whose masses depend strongly on the functional and the U, and whose real carriers often hop as small polarons."}}, "run_times": {"this_property": ["r²SCAN+U single point with band energies, 4 runs (48 atoms, 64 k-points, spin-polarised): from 2.0 min (bands at 56 k-points) to 7.4 min (bands at 320 k-points) on 16 vCPUs (AMD EPYC), summing to 20 min.", "BoltzTraP2, band interpolation and Boltzmann transport (48 atoms, 10 bands, 160 irreducible k-points): 4 s on 4 vCPUs (Intel Xeon).", "Together these used 5.3 vCPU-hours."]}}